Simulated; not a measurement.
{"formula": "V6C5", "space_group": "P3_112", "property": "dilute substitutional solute", "of": {"solute": "Al"}, "method": {"name": "r²SCAN supercell, relaxed in a fixed cell and corrected for its strain", "program": "dft", "known_error": "In pure non-magnetic metals, plain r²SCAN missed 22 measured heats of solution by 0.13 eV on average and up to 0.5, 32 changes of volume by 0.6 Å³ and up to 3.8, with transition metals' the worst, and 18 bindings with a vacancy by 0.07 eV and up to 0.2, and all three heats at saturation were 0.3 to 0.7 eV too high; no compound was checked."}, "notes": ["An element's sites are numbered in the order in which the structure lists them."], "caution": "The crystal's structure or ground state is in some doubt; see the notes after the results.", "structure": {"cell": {"a": 5.083, "c": 14.3}, "sites": [["V", "6c", 0.1357, 0.2475, 0.4094], ["V", "6c", 0.1109, 0.5844, 0.2509], ["V", "6c", 0.4719, 0.2223, 0.2518], ["C", "3a", 0.1078, 0.8922, "1/3"], ["C", "3a", 0.4439, 0.5561, "1/3"], ["C", "3a", 0.7798, 0.2202, "1/3"], ["C", "3b", 0.4461, 0.5539, "5/6"], ["C", "3b", 0.7798, 0.2202, "5/6"]], "relaxed_in": "r²SCAN", "starting_structure": "a measured one from the Crystallography Open Database"}, "values": {"replaces": "V", "site": ["V", "6c", 0.1109, 0.5844, 0.2509], "heat_of_solution_from_its_element_eV": 0.73, "chemical_potential_of_the_replaced_atom_for_that_heat_from_its_element_eV": -1.21, "heat_of_solution_at_saturation_eV": 1.12, "change_of_volume_Å3_per_solute_atom": 0.7}, "ground_state": {"method": "r²SCAN", "program": "dft", "energy_above_hull_meV_per_atom": 0, "magnetic_order": "none"}, "notes_on_the_results": {"notes": ["One atom of Al took the place of one of V or C in a supercell of 99 atoms that repeats every 8.8 Å, and the atoms were relaxed in the fixed cell. Each of eight unlike sites was calculated.", "Its heat of solution on V2 is 0.73 eV, counted from fcc Al (space group Fm-3m). That is for the growth of the host that favours the solute most, with a chemical potential, counted from the element at 0 K, of −1.21 eV for V, in equilibrium with elemental C. The heat would be 0.73 eV on V3, 0.74 eV on V1, 4.35 eV on C2, 4.35 eV on C3, 4.39 eV on C1, 4.59 eV on C5 and 4.65 eV on C4, in the growth that favours each. So those differences needn't be site preferences. The Al prefers the site of V3 to that of C2 by 4.68 eV where the host is grown poorest in V, and the site of V3 to that of C2 by 2.73 eV where it is poorest in C. At saturation the heat on V2 is 1.12 eV, with chemical potentials, counted from the elements at 0 K, of −0.39 eV for Al and −1.21 eV for V, in equilibrium with elemental C and solid Al₄C₃ from the Materials Project. The higher the heat at saturation, the less dissolves.", "With the Al on V2, relaxing moves the nearest atoms: 5 C by 0.01 Å outwards. The Al ends 0.12 Å off the site, and as nearest neighbours has 5 C at 2.05 to 2.13 Å. By the cell's stress and the host's bulk modulus, each atom of Al would swell the crystal by 0.7 Å³, or 7% of a mean atom's volume. This state has no moments, and no run started with one on the solute.", "On V3 the Al would change the volume by +0.6 Å³, and has 5 C at 2.05 to 2.12 Å. On V1 it would change the volume by +0.2 Å³, and has 5 C at 2.03 to 2.09 Å. On C2 it would change the volume by +9.4 Å³, and has 6 V at 2.24 to 2.31 Å. On C3 it would change the volume by +10.2 Å³, and has 6 V at 2.24 to 2.32 Å.", "No site between the atoms was calculated. Each cell was relaxed again after the Al had been pushed 0.3 Å off its place, so that no symmetry could hold it. That gained no more than 0.02 eV. A lower form may still have been missed. Zero-point motion and the entropy of vibrations are left out.", "The remaining notes are on the crystal's structure and ground state.", "Learned potentials relaxed some other structures of this formula and put them higher, and DFT didn't calculate them, so one may still be lower."]}, "run_times": {"this_property": ["Choice of a supercell: 1 s on 16 vCPUs (Intel Xeon).", "r²SCAN single point (33 atoms, 588 k-points): 97 s on 4 vCPUs (AMD EPYC 9R45).", "r²SCAN single point, 2 runs (33 atoms, 588 k-points): 50 to 51 s each on 16 vCPUs (AMD EPYC).", "r²SCAN relaxation in a fixed cell, 24 runs (99 atoms, 18 k-points): from 65 s (4 steps) to 2.1 min (6 steps) on 16 vCPUs (AMD EPYC), summing to 37 min.", "r²SCAN single point, 16 runs (99 atoms): from 96 s (18 k-points, spin-polarised) to 9.9 min (196 k-points) on 16 vCPUs (AMD EPYC), summing to 66 min.", "Together these used 28 vCPU-hours.", "Its runs, timed or not, include those on the perfect crystal, but not any shared ones behind its elements' energies and its competing phases."]}}